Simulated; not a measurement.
{"formula": "Tl5I3Br2", "space_group": "C2/m", "property": "refractive index and optical absorption", "method": {"name": "r²SCAN with spin–orbit coupling, by independent particles, with the shift that would give HSE06's gap without the coupling, and without excitons, local fields or phonons", "program": "dft", "known_error": "In our tests it missed 15 measured gaps of compounds of Tl, Pb or Bi by 0.4 eV on average, mostly too low, and eight refractive indices were 4% too high."}, "notes": ["Each transition is smeared by 0.1 eV, which limits how well an onset is placed.", "In our tests on five halides of Tl or Pb, HSE06's gap with the coupling was 0.4 to 1.0 eV narrower than the measured one.", "The remaining notes are on the crystal's structure and ground state.", "Without spin–orbit coupling, the gap in r²SCAN+rVV10 of a halide of Tl or Pb is typically about 10% too narrow.", "With spin–orbit coupling a gap in r²SCAN+rVV10 is usually too narrow, so it needn't be nearer the real one than the gap without."], "structure": {"cell": {"a": 16.024, "b": 4.85, "c": 11.555, "beta": 118.93}, "sites": [["Tl", "2a", 0, 0, 0], ["Tl", "4i", 0.1942, 0, 0.8185], ["Tl", "4i", 0.4039, 0, 0.6147], ["I", "2c", 0, 0, 0.5], ["I", "4i", 0.2118, 0, 0.2991], ["Br", "4i", 0.4042, 0, 0.092]], "relaxed_in": "r²SCAN+rVV10", "starting_structure": "a calculated one from the Alexandria database"}, "values": {"refractive_index_at_long_wavelengths": 2.41, "electronic_permittivity": 5.79, "refractive_index_at_589_nm": 2.68, "refractive_index_at_589_nm_by_polarisation": {"at 14° from c": 2.66, "along b": 2.69, "at 15° from a": 2.69}, "birefringence_at_long_wavelengths": 0.022, "birefringence_at_589_nm": 0.032, "abbe_number": null, "onset_of_direct_absorption_at_1_per_μm_eV": 2.35, "onset_above_band_gap_eV": 0.1, "onset_of_direct_absorption_at_10_per_μm_eV": 3.01, "direct_absorption_at_589_nm_per_μm": 0, "efficiency_of_an_ideal_solar_cell_0.5_μm_thick_by_direct_absorption_percent": 15.4}, "ground_state": {"method": "r²SCAN+rVV10", "program": "dft", "energy_above_hull_meV_per_atom": 27, "magnetic_order": "none"}, "notes_on_the_results": {"notes": ["Every transition is moved up by 0.29 eV, which without the coupling would make the least direct gap 2.61 eV, as in HSE06. The coupling narrows r²SCAN's least direct gap by 0.35 eV, to 1.97 eV, which the shift makes 2.26 eV. It narrows r²SCAN's band gap by 0.34 eV, and the same change turns the 2.59 eV in HSE06 into 2.26 eV.", "The polarisations' onsets lie close together: their spread, from where one reaches 1 per μm to where all do, is 0.01 eV.", "Up to 9 eV, the mean ε₂, smoothed by 0.1 eV, has peaks of 11 at 4.6 eV and 3.8 at 8.4 eV.", "The mean index rises by 0.2527 from 656 to 486 nm, for an Abbe number of 6.7, which doesn't count, since the crystal absorbs at or near those wavelengths.", "Sunlight (AM1.5G) offers 9.6 mA/cm² above the band gap of 2.26 eV, of which a film 500 nm thick on a mirror, with no reflection at its front, absorbs 8.6. With only the radiative loss of a perfect absorber with that gap, a film's efficiency would be 15.4%.", "Without the coupling, by the same functional and shift, absorption would reach 1 per μm at 2.73 eV, which is 0.14 eV above its band gap of 2.59 eV; the index at 589 nm would be 2.51; a film's efficiency would be 8.3%."]}, "run_times": {"this_property": ["r²SCAN single point, 2 runs (10 atoms): 10 s (30 k-points) and 34 s (108 k-points) on 4 vCPUs (Intel Xeon).", "r²SCAN single point with band energies (10 atoms, 30 k-points, bands at 63 k-points): 12 s on 16 vCPUs (Intel Xeon).", "r²SCAN single point with band energies (10 atoms, 30 k-points, bands at 28 k-points): 44 s on 4 vCPUs (Intel Xeon).", "HSE06 single point with band energies (10 atoms, 30 k-points, bands at 5 k-points): 36 s on 16 vCPUs (Intel Xeon).", "r²SCAN+SOC single point with band energies (10 atoms, 30 k-points, with a search for the band edges over many further k-points): 22 s on 16 vCPUs (Intel Xeon).", "r²SCAN+SOC single point with independent-particle optics (10 atoms, 108 k-points, 864-point k-mesh for the optics, 262 bands): 11 min on 16 vCPUs (Intel Xeon).", "r²SCAN single point with independent-particle optics (10 atoms, 108 k-points, 864-point k-mesh for the optics, 131 bands): 29 s on 16 vCPUs (AMD EPYC).", "r²SCAN single point with independent-particle optics (10 atoms, 48 k-points, 12-point k-mesh for the optics, 131 bands, k·p interpolation between the k-points): 2.4 min on 4 vCPUs (Intel Xeon).", "Together these used 3.6 vCPU-hours."]}}